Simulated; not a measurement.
{"formula": "MgAg2Bi", "space_group": "P4/mmm", "property": "optical response and colour of a metal", "method": {"name": "r²SCAN", "program": "dft", "known_error": "In our tests on 21 metals, its reflectance near 633 nm missed the measured one by 4 percentage points in the median, but by 19 to 28 in copper, TiN and AuAl₂, and in an earlier test by 38 in VN."}, "notes": ["The spectrum is that of independent particles, without local fields or spin–orbit coupling. The free electrons' damping isn't calculated, but taken as 0.1 eV. The transitions between bands are smeared by 0.1 eV, and their lifetimes, which would smooth peaks and dips, are left out.", "A reflectance is a flat surface's at normal incidence, and the colour is that of its mirror reflection in daylight. They and ε are means over polarisations. The film is free-standing and has that mean ε, and the sunlight is AM1.5G. The sphere is far smaller than the wavelength, and a value for a range is a mean over photon energy.", "r²SCAN puts the filled d bands of Ag too high, so any transitions from them begin too low, in a true metal by some tenths of an eV.", "The lowest plasmon is taken as the first energy at which ε₁ rises through zero with an ε₂ under 2, or under 5 if that zero is sharp. The strongest peak of energy loss can lie far higher. Over 8 eV ε₁ often grazes zero, so the plasmon can be many eV wide, and another zero could have counted. Its energy hasn't been tested against measurement."], "structure": {"cell": {"a": 3.619, "c": 6.509}, "sites": [["Mg", "1a", 0, 0, 0], ["Ag", "2h", 0.5, 0.5, 0.2135], ["Bi", "1b", 0, 0, 0.5]], "relaxed_in": "r²SCAN", "starting_structure": "a calculated one from the Alexandria database"}, "values": {"unscreened_plasma_energy_of_free_electrons_eV": 5.35, "least_unscreened_plasma_energy_over_polarisations_eV": 3.93, "polarisation_of_plasmon_and_onset": "across c", "lowest_plasmon_eV": 10.54, "interband_onset_eV": null, "reflectance_percent": {"450 nm": 70, "550 nm": 69, "633 nm": 69, "650 nm": 68}, "permittivity_at_633_nm": {"ε1": -7.2, "ε2": 44}, "interband_ε2": {"0.5 eV": 24, "0.75 eV": 29, "1 eV": 21, "1.25 eV": 24, "1.5 eV": 31, "2 eV": 40, "3 eV": 14, "5 eV": 3.0}, "plasmonic_quality_−ε1/ε2_at_633_nm": 0.17, "colour_CIELAB": {"L*": 87, "a*": 1, "b*": 0, "C*": 1}, "sunlight_absorbed_by_an_opaque_piece_percent": 35, "daylight_through_a_10_nm_film_percent": 12, "width_of_hyperbolic_range_eV": 0.0, "absorption_of_a_small_sphere_in_water_um2_per_um3": {"400 to 700 nm": 9.8, "700 to 1350 nm": 3.5}, "mean_interband_ε2_from_800_to_2500_nm": 26}, "ground_state": {"method": "r²SCAN", "program": "dft", "energy_above_hull_meV_per_atom": 110, "magnetic_order": "none"}, "notes_on_the_results": {"notes": ["The free electrons' plasma energy is 5.35 eV (5.9 across c and 3.9 along c). The plasmon is given for light polarised across c, where the crystal conducts best. That polarisation's ε₁ first rises through zero at 1.33 eV, but with an ε₂ of 29 that is too damped to count as a plasmon. The lowest zero that is sharp, or has little loss, is the plasmon at 10.54 eV.", "Up to 8 eV, the mean ε₂ of the transitions between bands has a local peak of 47 at 1.9 eV. For light polarised across c, the ε₂ of the transitions between bands is already over 1 at 0.3 eV, the lowest energy that is looked at, so no onset is given. A clear window, in which it stays under 1 just above the plasmon, is looked for only where the plasmon lies under 5 eV.", "At 633 nm, by axis, ε is −15 + 39i across c and 9.0 + 53i along c. Depending on the polarisation, it reflects 71% across c and 66% along c, a contrast of 5 points.", "The absorption of a small sphere of it in water has no strong, clear peak between 0.5 and 5 eV, but rises to 171 μm² per μm³ by 5 eV. The sphere's plasmon needs ε₁ near −3.5 and a small ε₂.", "From 0.68 eV to 1.32 eV, ε₁ is negative for one polarisation and positive for another, and that is the widest of several such stretches. But to count as hyperbolic it has to be larger in size than ε₂ in both, and no such range is 0.05 eV wide. Within that stretch it comes nearest at 0.80 eV, where ε is −35 + 44i across c and 11 + 8.3i along c."]}, "run_times": {"this_property": ["r²SCAN single point with independent-particle optics (4 atoms, 720 k-points, 180-point k-mesh for the optics, 58 bands, k·p interpolation between the k-points): 35 s on 4 vCPUs (AMD EPYC)."]}}